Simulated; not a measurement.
{"formula": "Na2CaV4O12", "space_group": "P4/nbm", "property": "spin–orbit splittings at the band edges", "method": {"name": "r²SCAN with spin–orbit coupling", "program": "dft", "known_error": "In our tests on 11 semiconductors with no atom heavier than tellurium, r²SCAN's split-off energies were typically 5% under the measured ones (in Carrier and Wei, arXiv:cond-mat/0403409), while its gaps are usually too narrow, and its spin splittings have had only one test against measurement (Sakano et al., arXiv:1205.3005)."}, "notes": ["The bands, and so the gap, were made self-consistent with spin–orbit coupling, with no atom moved.", "The crystal has an inversion, which with time reversal keeps every level twofold, so no band's spins are split.", "The remaining notes are on the crystal's structure and ground state.", "In a chromate or an alkali metal's vanadate, the gap in r²SCAN can be too wide, as four were by 15 to 23% in our tests."], "structure": {"origin_choice": 2, "cell": {"a": 10.351, "c": 4.943}, "sites": [["Na", "4e", 0, 0, 0], ["Ca", "2a", 0.25, 0.25, 0], ["V", "8l", 0.527, 0.25, 0.5], ["O", "8m", 0.1291, 0.8709, 0.3502], ["O", "16n", 0.0604, 0.1834, 0.2594]], "relaxed_in": "r²SCAN", "starting_structure": "a calculated one from the Materials Project"}, "values": {"r²SCAN_gap_without_the_coupling_eV": 3.25, "r²SCAN_gap_with_the_coupling_eV": 3.24, "valence_top_at": "Γ", "conduction_bottom_at": "Γ", "valence_spin_splitting_meV": 0, "valence_spin_splitting_coefficient_α_eV_Å": 0, "conduction_spin_splitting_meV": 0, "conduction_spin_splitting_coefficient_α_eV_Å": 0}, "measured": ["Measured: band gap 2.92 eV (powder).", "Measured: optical gap 2.92 eV (at an unstated temperature, on a polycrystal)."], "ground_state": {"method": "r²SCAN", "program": "dft", "energy_above_hull_meV_per_atom": 0, "magnetic_order": "none"}, "notes_on_the_results": {"notes": ["Without the coupling, neither edge is a threefold level that lies clear of the other bands, so no split-off energy is given."]}, "run_times": {"this_property": ["r²SCAN+SOC single point with band energies (38 atoms, 24 k-points, with a search for the band edges over many further k-points): 31 s on 16 vCPUs (AMD EPYC)."]}}